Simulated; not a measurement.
{"formula": "Na2Pb2InBr7", "space_group": "Imm2", "property": "effective masses", "method": {"name": "r²SCAN+rVV10 without spin–orbit coupling or phonons, as the bare bands' conductivity masses, averaged over each edge's carriers at 300 K", "program": "The DFT code and BoltzTraP2 26.3.1", "known_error": "Without spin–orbit coupling, masses in compounds of Tl, Pb, Bi, Po or At can be far off, and in our tests on two lead chalcogenides were about four times the measured ones or more."}, "notes": ["A carrier's mass is the harmonic mean over directions.", "The distance to the next band is the least at one k-point, among the states within 0.1 eV of the edge.", "Spin–orbit coupling on its heavy atoms can change the masses markedly.", "Values are capped at 50 mₑ. A heavier mass is only rough, and the interpolation's noise can make it far too light.", "Coordinates of k are in the reciprocal axes of the conventional cell.", "The remaining notes are on the crystal's structure and ground state.", "Without spin–orbit coupling, the gap in r²SCAN+rVV10 of a halide of Tl or Pb is typically about 10% too narrow.", "With spin–orbit coupling a gap in r²SCAN+rVV10 is usually too narrow, so it needn't be nearer the real one than the gap without."], "values": {"electron_mass_mₑ": 0.32, "electron_masses_by_direction_mₑ": {"along a": 0.12, "along c": 0.8, "along b": "over 50"}, "electron_density_of_states_mass_mₑ": 1.0, "effective_density_of_conduction_states_at_300_K_per_cm3": 2.6e+19, "conduction_bottom_at": "zone-boundary point k = (0.5, 0.5, 0.5)", "distance_to_the_next_conduction_band_eV": 0.11, "hole_mass_mₑ": 0.34, "hole_masses_by_direction_mₑ": {"along c": 0.19, "along a": 0.27, "along b": "over 50"}, "hole_density_of_states_mass_mₑ": 0.82, "effective_density_of_valence_states_at_300_K_per_cm3": 1.9e+19, "valence_top_at": "zone-boundary point k = (0.5, 0.5, 0.5)", "distance_to_the_next_valence_band_eV": 0.2}, "structure": {"cell": {"a": 5.961, "b": 23.471, "c": 5.935}, "sites": [["Na", "4d", 0, 0.2479, 0], ["Pb", "4d", 0, 0.3751, 0.4898], ["In", "2a", 0, 0, 0.312], ["Br", "2b", 0, 0.5, 0.5661], ["Br", "4d", 0, 0.1167, 0.0061], ["Br", "4d", 0, 0.2475, 0.4999], ["Br", "4d", 0, 0.3732, 0.9922]], "relaxed_in": "r²SCAN+rVV10", "starting_structure": "a calculated one from the Alexandria database"}, "ground_state": {"method": "r²SCAN+rVV10", "program": "dft", "energy_above_hull_meV_per_atom": 73, "magnetic_order": "none"}, "notes_on_the_results": {"notes": ["Electrons, whose edge lies at the zone-boundary point k = (0.5, 0.5, 0.5): 0.12 mₑ along a, 0.80 along c and 420 along b, with a harmonic mean of 0.32. Their density-of-states mass, with all bands and valleys, is 1.03 mₑ. At the edge's own wavevector, the next band lies 0.23 eV higher. Among the states within 0.1 eV of the edge, that vertical distance falls to about 0.11 eV.", "Holes, whose edge lies at the zone-boundary point k = (0.5, 0.5, 0.5): 0.19 mₑ along c, 0.27 along a and 220 along b, with a harmonic mean of 0.34. Their density-of-states mass, with all bands and valleys, is 0.82 mₑ. At the edge's own wavevector, the next band lies 0.22 eV lower. Among the states within 0.1 eV of the edge, that vertical distance falls to about 0.20 eV."]}, "run_times": {"this_property": ["r²SCAN+rVV10 single point with band energies, 6 runs (12 atoms, 25 k-points): from 20 s (bands at 32 k-points) to 63 s (bands at 320 k-points) on 16 vCPUs (Intel Xeon), summing to 3.7 min.", "BoltzTraP2, band interpolation and Boltzmann transport (12 atoms, 6 bands, 644 irreducible k-points): 17 s on 4 vCPUs (AMD EPYC).", "Together these used 60 vCPU-minutes."]}}